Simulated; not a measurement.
{"formula": "ZnTe", "space_group": "F-43m", "property": "point defect", "of": {"defect": "interstitial Zn"}, "method": {"name": "r²SCAN+rVV10 supercell at one k-point, searched from several starting structures in PBEsol, corrected for its size, and set against HSE06's band edges, with the energies of the states that are stable or nearly so from a larger supercell of 128 atoms", "program": "VASP 6.6.1, with our DFT code for the band edges and the permittivity, and pydefect 0.10.1 for the correction", "known_error": "This sort of defect wasn't checked systematically, but donors' levels deeper than 0.1 eV were 0.4 eV from measured ones on average, and anion vacancies' 0.6 eV; formation energies were 0.5 eV off for Schottky and Frenkel pairs, nearly all in halides, and a like calculation of neutral oxygen vacancies was 0.8 eV off; those tests had no larger supercell."}, "notes": ["Charges from +2 to −2 were calculated, in a supercell of 54 atoms whose images lie 12.9 Å apart. There, at one mean-value k-point, away from Γ, VASP relaxed twelve defect structures with PBEsol, and then, with r²SCAN+rVV10, the best at each charge that the defect held. A relaxation stops, often at its first step in the second functional, once it is predicted to gain under 4 meV more in the first or 8 meV in the second, and that gain is counted. One that runs out of steps may have up to 50 meV left. The size correction (after Kumagai and Oba) uses a static permittivity of 10.3.", "The remaining notes are on the crystal's structure and ground state.", "The gap in r²SCAN+rVV10 is typically 20 to 30% too narrow, by our tests.", "With spin–orbit coupling a gap in r²SCAN+rVV10 is usually too narrow, so it needn't be nearer the real one than the gap without."], "caution": "Some of these results are doubtful; see the notes after them.", "values": {"host_band_gap_eV": 2.32, "stable_charges": [2, 1, 0], "transition_levels": [{"charges": "+2/+1", "above_valence_band_eV": 0.97, "below_conduction_band_eV": 1.35}, {"charges": "+1/0", "above_valence_band_eV": 1.19, "below_conduction_band_eV": 1.13}], "formation_energy_with_fermi_level_at_valence_band_top_eV": {"+2": 0.2, "+1": 1.16, "0": 2.36, "-1": 5.08}, "formation_energy_with_fermi_level_in_mid_gap_eV": 2.32, "growth_for_these_energies": {"favours_the_defect": "most", "chemical_potentials_from_elements_at_0_K_eV": {"Zn": 0.0}, "in_equilibrium_with": ["elemental Zn"]}, "opposite_growth": {"chemical_potentials_from_elements_at_0_K_eV": {"Zn": -1.07}, "in_equilibrium_with": ["elemental Te"], "adds_to_formation_energy_eV": 1.07}, "unpaired_electrons": {"+2": 0, "+1": 1, "0": 0}, "capture_of_a_carrier": {"charge_before": 0, "captures": "hole", "zero_phonon_line_eV": 1.19, "relaxation_energy_eV": 0.17, "mean_phonon_energy_meV": 19, "huang_rhys_factor": 8.6, "classical_barrier_to_nonradiative_capture_eV": 1.6, "emission_peak_if_radiative_eV": 1.03, "emission_width_at_300_K_eV": 0.22}}, "structure": {"cell": {"a": 6.082}, "sites": [["Zn", "4a", 0, 0, 0], ["Te", "4c", 0.25, 0.25, 0.25]], "relaxed_in": "r²SCAN+rVV10", "starting_structure": "a measured one from the Crystallography Open Database"}, "ground_state": {"method": "r²SCAN+rVV10", "program": "our DFT code", "energy_above_hull_meV_per_atom": 0, "magnetic_order": "none"}, "notes_on_the_results": {"notes": ["Aligned by the mean electrostatic potential, HSE06's valence-band top lies 0.26 eV below r²SCAN+rVV10's, and its conduction-band bottom 0.22 eV above r²SCAN+rVV10's, whose gap is 1.84 eV with the supercell's settings. These values leave out spin–orbit coupling, which narrows the ground state's gap by 0.28 eV. Unless it is said below, a deep level stays put while those edges move, so its depth changes by that edge's shift.", "With r²SCAN+rVV10, VASP also relaxed the states that are stable or nearly so in a larger supercell, of 128 atoms whose images lie 17.2 Å apart, and corrected them likewise. That changed their energies by −0.04 eV at +2, −0.01 eV at +1 and −0.01 eV at 0. The results include those changes, while the structures, the relaxation that follows a capture and any other state's energy are the first cell's. Counting from the valence-band top, the first cell alone gave (+2/+1) at 0.94 eV; (+1/0) at 1.19 eV.", "No negative state was found to be stable in the gap (though the crossing (0/−1) lies only 0.41 eV inside the conduction band).", "At a charge of +2, it has 4 Te at 2.68 Å and 6 Zn at 3.11 to 3.16 Å. At a charge of +1, with one unpaired electron and 45% of the atoms' spin on one Zn, it has 4 Zn at 2.71 Å and 6 Te at 3.04 to 3.11 Å. At a charge of 0, it has 4 Zn at 2.60 to 2.66 Å and 6 Te at 3.07 to 3.17 Å.", "At a charge of 0 the defect can capture a hole from the valence-band top, which frees 1.19 eV. The atoms then move, by 2.1 amu^½ Å in mass-weighted distance, and give 0.17 eV to phonons, so the emission peaks at 1.03 eV. Of that relaxation, 0.06 eV is the correction for the cell's size, mostly for the ions' polarisation beyond it. The motion and its forces are only those within the cell. By the forces that set off that motion, the phonons' mean energy is 19 meV, and so the Huang–Rhys factor is 8.6. That makes the band 0.13 eV wide at half its height in the cold, and 0.22 eV at 300 K. The two states' parabolas cross 1.6 eV up, which is the classical barrier to capture without light. Any error in HSE06's gap passes into these energies. Stiff modes rule the phonons' mean energy, so the Huang–Rhys factor is a lower bound. In our tests in GaN, this method's emission peaks were 0.15 to 0.9 eV too low.", "These numbers aren't settled, and are only for information. With the Fermi level at the valence-band top, the formation energy came out at 8.59 eV at a charge of −2.", "The charge +1 is stable by only 0.11 eV, which is within this method's error, so it may not be stable at all. Each charge's spin was chosen in PBEsol, at a k-point that splits degenerate levels, so a higher one may be the true one. Only the nearest neighbours are listed, so longer bonds may be left out."]}, "run_times": {"this_property": ["Our DFT code, r²SCAN single point, 2 runs (2 atoms): 4 s (6×6×6 k-mesh) and 5 s (9×9×9 k-mesh) on 4 vCPUs (AMD EPYC).", "Our DFT code, r²SCAN single point with band energies, 3 runs (2 atoms): from 3 s (6×6×6 k-mesh, bands at 9 k-points) to 4 s (6×6×6 k-mesh, bands at 45 k-points) on 4 vCPUs (AMD EPYC), summing to 10 s.", "Our DFT code, HSE06 single point with band energies (2 atoms, 6×6×6 k-mesh, bands at 3 k-points): 14 s on 16 vCPUs (AMD EPYC).", "Our DFT code, r²SCAN DFPT Γ-point phonons, permittivity and Born charges with their ground state (2 atoms, 7×7×7 k-mesh, 7×7×7 k-mesh for the density and further k-points of its own for the field's response): 13 s on 4 vCPUs (AMD EPYC).", "pydefect, finite-size charge corrections, 17 runs: 1 to 3 s each on 4 vCPUs (AMD EPYC), summing to 44 s.", "Its runs, timed or not, include those on the perfect crystal, and any on an element, but not those behind its hull of competing phases."]}}